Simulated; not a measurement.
{"series": "Loss of dmae from MCl3(dmae) as a radical, in the gas", "what_changes": "the central atom, M", "about": "These values are gathered from the members' own records, and the series may have further members that aren't given here. A pair of members is compared in the methods that have both. The methods disagree on it if two put it in opposite orders, each by more than any stated margin, and it's otherwise too close to tell if one is within that margin. Signs are counted likewise. A percentage is null where the mean size is within the margin. Agreement between methods doesn't show that they're right.", "quantities": [{"quantity": "the reaction's enthalpy at 298 K, in kJ/mol", "methods_and_checks": [{"for": ["TiCl3(dmae)", "ZrCl3(dmae)"], "about": "Single points, in Gaussian bases, on PBE0-D3(BJ) structures, with shared vibrational and spin–orbit terms. CCSD(T) is in a triple-zeta basis, with MP2's correction to quadruple zeta. A member may never have been made. The check that follows covers only the members that are marked as within it. On 30 measured transition metals' bond enthalpies (nearly all to F, Cl or methyl, and none of them to Zr or Hf), ωB97M-V is off by a mean of 18 kJ/mol (4.8%), and passes the marks that were set beforehand."}, {"for": ["SiCl3(dmae)", "GeCl3(dmae)", "SnCl3(dmae)"], "about": "Single points, in Gaussian bases, on PBE0-D3(BJ) structures, with shared vibrational and spin–orbit terms. CCSD(T) is in a triple-zeta basis, with MP2's correction to quadruple zeta. A member may never have been made. The check that follows covers only the members that are marked as within it. On 36 measured main-group bond enthalpies (nearly all to H, halogens or alkyls, and none of them to Ga or In), ωB97M-V is off by a mean of 10 kJ/mol (3.1%), and passes the marks that were set beforehand."}], "members": [{"member": "TiCl3(dmae)", "note": "ωB97M-V's reaction energy is 50 kJ/mol below CCSD(T)'s 475 (both electronic), so the main value is unsure.", "ωB97M-V": 410.1, "PBE0-D3(BJ)": 402.0, "r²SCAN-D4": 416.8, "ωB97M(2)": 447.0, "CCSD(T)": 459.7}, {"member": "ZrCl3(dmae)", "ωB97M-V": 543.6, "PBE0-D3(BJ)": 515.1, "r²SCAN-D4": 502.2, "ωB97M(2)": 554.2, "CCSD(T)": 563.0}, {"member": "SiCl3(dmae)", "ωB97M-V": 497.6, "PBE0-D3(BJ)": 454.1, "r²SCAN-D4": 434.6, "ωB97M(2)": 500.1, "CCSD(T)": 505.0}, {"member": "GeCl3(dmae)", "ωB97M-V": 366.3, "PBE0-D3(BJ)": 338.7, "r²SCAN-D4": 320.5, "ωB97M(2)": 384.2, "CCSD(T)": 390.9}, {"member": "SnCl3(dmae)", "ωB97M-V": 363.5, "PBE0-D3(BJ)": 332.7, "r²SCAN-D4": 318.1, "ωB97M(2)": 379.3, "CCSD(T)": 384.3}], "agreement": {"margin": 4.0, "all methods": {"on_each_member's_sign": {"agree": 5, "disagree": 0}, "on_each_pair's_order": {"agree": 9, "disagree": 0, "too_close_to_tell": 1}}, "PBE0-D3(BJ) against ωB97M-V": {"on_each_member's_sign": {"agree": 5, "disagree": 0}, "on_each_pair's_order": {"agree": 9, "disagree": 0, "too_close_to_tell": 1}, "mean_difference": -27.7, "mean_absolute_difference_as_percent_of_the_mean_size": 6.4, "mean_absolute_difference_in_changes_between_members_as_percent_of_their_mean_size": 15.1}, "r²SCAN-D4 against ωB97M-V": {"on_each_member's_sign": {"agree": 5, "disagree": 0}, "on_each_pair's_order": {"agree": 9, "disagree": 0, "too_close_to_tell": 1}, "mean_difference": -37.8, "mean_absolute_difference_as_percent_of_the_mean_size": 9.3, "mean_absolute_difference_in_changes_between_members_as_percent_of_their_mean_size": 29.3}, "ωB97M(2) against ωB97M-V": {"on_each_member's_sign": {"agree": 5, "disagree": 0}, "on_each_pair's_order": {"agree": 9, "disagree": 0, "too_close_to_tell": 1}, "mean_difference": 16.7, "mean_absolute_difference_as_percent_of_the_mean_size": 3.8, "mean_absolute_difference_in_changes_between_members_as_percent_of_their_mean_size": 15.5}, "CCSD(T) against ωB97M-V": {"on_each_member's_sign": {"agree": 5, "disagree": 0}, "on_each_pair's_order": {"agree": 9, "disagree": 0, "too_close_to_tell": 1}, "mean_difference": 24.4, "mean_absolute_difference_as_percent_of_the_mean_size": 5.6, "mean_absolute_difference_in_changes_between_members_as_percent_of_their_mean_size": 18.2}}}]}